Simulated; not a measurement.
{"formula": "CuAl2", "space_group": "I4/mcm", "property": "optical response and colour of a metal", "method": {"name": "r²SCAN", "program": "dft", "known_error": "In our tests on 21 metals, its reflectance near 633 nm missed the measured one by 4 percentage points in the median, but by 19 to 28 in copper, TiN and AuAl₂, and in an earlier test by 38 in VN."}, "notes": ["The spectrum is that of independent particles, without local fields or spin–orbit coupling. The free electrons' damping isn't calculated, but taken as 0.1 eV. The transitions between bands are smeared by 0.1 eV, and their lifetimes, which would smooth peaks and dips, are left out.", "A reflectance is a flat surface's at normal incidence, and the colour is that of its mirror reflection in daylight. They and ε are means over polarisations. The film is free-standing and has that mean ε, and the sunlight is AM1.5G. The sphere is far smaller than the wavelength, and a value for a range is a mean over photon energy. The dip is the lowest clear local minimum from 390 to 750 nm, and its place is only rough.", "r²SCAN puts the filled d bands of Cu too high, so any transitions from them begin too low, in a true metal by some tenths of an eV.", "The lowest plasmon is taken as the first energy at which ε₁ rises through zero with an ε₂ under 2, or under 5 if that zero is sharp. The strongest peak of energy loss can lie far higher. Over 8 eV ε₁ often grazes zero, so the plasmon can be many eV wide, and another zero could have counted. Its energy hasn't been tested against measurement.", "The remaining notes are on the crystal's structure and ground state.", "A real form can lie above another if it is made at high pressure or temperature. DFT can also misrank two forms, as r²SCAN puts rutile above anatase, and hcp Co above bcc."], "structure": {"cell": {"a": 5.997, "c": 4.805}, "sites": [["Cu", "4a", 0, 0, 0.25], ["Al", "8h", 0.1593, 0.6593, 0]], "relaxed_in": "r²SCAN", "starting_structure": "a measured one from the Crystallography Open Database"}, "values": {"unscreened_plasma_energy_of_free_electrons_eV": 8.73, "least_unscreened_plasma_energy_over_polarisations_eV": 8.53, "polarisation_of_plasmon_and_onset": "none, as they are those of the mean ε", "lowest_plasmon_eV": 16.52, "interband_onset_eV": null, "reflectance_percent": {"450 nm": 76, "550 nm": 73, "633 nm": 67, "650 nm": 66}, "permittivity_at_633_nm": {"ε1": -6.8, "ε2": 30}, "dip_in_reflectance": {"wavelength_nm": 680, "reflectance_percent": 64}, "interband_ε2": {"0.5 eV": 82, "0.75 eV": 31, "1 eV": 24, "1.25 eV": 19, "1.5 eV": 25, "2 eV": 31, "3 eV": 14, "5 eV": 4.6}, "plasmonic_quality_−ε1/ε2_at_633_nm": 0.22, "colour_CIELAB": {"L*": 88, "a*": -2, "b*": -3, "C*": 4}, "sunlight_absorbed_by_an_opaque_piece_percent": 22, "daylight_through_a_10_nm_film_percent": 11, "width_of_hyperbolic_range_eV": 0.0, "absorption_of_a_small_sphere_in_water_um2_per_um3": {"400 to 700 nm": 8.0, "700 to 1350 nm": 3.3}, "mean_interband_ε2_from_800_to_2500_nm": 30}, "ground_state": {"method": "r²SCAN", "program": "dft", "energy_above_hull_meV_per_atom": 52, "magnetic_order": "none"}, "notes_on_the_results": {"notes": ["The free electrons' plasma energy is 8.73 eV (8.5 across c and 9.1 along c). With the transitions between bands, the lowest plasmon lies at 16.52 eV, where the mean ε₁ rises through zero and ε₂, with the free electrons' part, is 0.40.", "Up to 8 eV, the mean ε₂ of the transitions between bands has a local peak of 34 at 2.2 eV. It is already over 1 at 0.3 eV, the lowest energy that is looked at, so no onset is given. A clear window, in which it stays under 1 just above the plasmon, is looked for only where the plasmon lies under 5 eV.", "At 633 nm, by axis, ε is 4.1 + 35i across c and −29 + 22i along c. Depending on the polarisation, it reflects 61% across c and 81% along c, a contrast of 21 points by the unrounded values.", "Between 0.5 and 5 eV, a small sphere of it in water absorbs with its most prominent peak at 1.76 eV, where its cross-section for each volume is 6.8 μm² per μm³ and ε is −2.4 + 22i for the polarisation that absorbs most. By 5 eV that cross-section has risen further, to 70. The sphere's plasmon needs ε₁ near −3.5 and a small ε₂.", "From 1.80 eV to 2.05 eV, ε₁ is negative for one polarisation and positive for another. But to count as hyperbolic it has to be larger in size than ε₂ in both, and no such range is 0.05 eV wide. Within that stretch it comes nearest at 1.88 eV, where ε is 4.3 + 28i across c and −30 + 24i along c.", "The remaining notes are on the crystal's structure and ground state.", "The crystal lies 52 meV per atom above another structure of this formula, one from the Materials Project in space group Fm-3m."]}, "run_times": {"this_property": ["r²SCAN single point with independent-particle optics (6 atoms, 9×9×9 k-mesh, 28 empty bands): 67 s on 4 vCPUs (AMD EPYC)."]}}